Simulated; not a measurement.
{"series": "A molecule breaks one of a surface atom's bonds (the etchant: H₂O; the surface: β-Si₃N₄(0001) with 6.0 OH and 6.0 NH per nm²; the site: 1; the bond: to *NH (a back bond); the atom's end groups: (OH); the atom's bonds to the solid: 3)", "what_changes": "the proton's relay", "about": "These values are gathered from the members' own records, and the series may have further members that aren't given here. A pair of members is compared in the methods that have both. The methods disagree on it if two put it in opposite orders, each by more than any stated margin, and it's otherwise too close to tell if one is within that margin. Signs are counted likewise. A percentage is null where the mean size is within the margin. Agreement between methods doesn't show that they're right.", "quantities": [{"quantity": "the barrier from the lowest earlier minimum on the surface to the saddle, in eV"}, {"quantity": "the largest rise on the whole way from the reactants to the products, any desorption included, in eV"}, {"quantity": "the saddle's energy from the gas, in eV"}, {"quantity": "the adsorption energy, in eV", "methods_and_checks": ["Plane-wave PAW DFT on slabs in VASP 6.6.1, with no zero-point terms. A learned potential proposed the structures, r²SCAN+rVV10 converged them, and any other method is a single point on those. Where 17 saddles from the same search were set against experiments, mostly for small molecules on silicon and metals, r²SCAN+rVV10's energy from the gas was off by 0.38 eV on average (70% of their mean size), and too low in 16. Against seven measured activation energies of eliminations from silanes, halodisilanes and germanes in the gas, r²SCAN+rVV10 with zero-point terms was off by 0.18 eV on average (8%), and missed our mark on the changes between like reactions (0.28 eV off, or about 100% of their mean size). On those molecules ωB97M-V (7%) and CCSD(T) (5%) met our marks. The highest step of one atom's removal didn't predict the measured activation energies of eight whole etches of Si and SiO₂, and missed our mark. Three of those, all by halogens or their atoms, had a stage for which no path to a stable product was found, and the other five were off by 0.8 eV on average (about 80%). These checks, and any counts of repeated searches, are from calculations in our DFT code, another code. The quickest 26 of 28 steps that were searched afresh in both codes had the same sort of outcome, though in one a search found only a part of the path. Their r²SCAN+rVV10 barriers and other energies differed by a mean 0.018 eV (under 2%), and by at most 0.05 eV but for two reaction energies (0.13 and 0.28 eV), whose searches probably found different products. The other 2 weren't compared. RPBE has no dispersion term, so can put a state that dispersion binds, as it does a large adsorbed molecule, far too high. The methods' agreement is therefore also counted without it. A value “on a cluster” is a hybrid's on the slab, corrected to the named method on a cluster that is cut from it, and so isn't independent of that hybrid's."], "members": [{"member": "H₂O", "note": "Its own record lists a doubt. The bond may stay as a dative one, so this is an addition across it.", "r²SCAN+rVV10": -1.33, "CCSD(T) on a cluster": -1.12, "HSE06-D3(BJ)": -1.21, "rev-vdW-DF2": -1.2, "RPBE": -0.51, "ωB97M-V on a cluster": -1.17}, {"member": "a group of the surface", "note": "Its own record lists a doubt. The bond may stay as a dative one, so this is an addition across it.", "r²SCAN+rVV10": -0.64, "CCSD(T) on a cluster": -0.55, "HSE06-D3(BJ)": -0.58, "rev-vdW-DF2": -0.58, "RPBE": -0.23, "ωB97M-V on a cluster": -0.58}, {"member": "none", "note": "Its own record lists a doubt. The bond may stay as a dative one, so this is an addition across it.", "r²SCAN+rVV10": -0.64, "CCSD(T) on a cluster": -0.54, "HSE06-D3(BJ)": -0.58, "rev-vdW-DF2": -0.58, "RPBE": -0.23, "ωB97M-V on a cluster": -0.56}], "agreement": {"margin": 0.03, "all methods but CCSD(T) on a cluster and RPBE and ωB97M-V on a cluster": {"on_each_member's_sign": {"agree": 3, "disagree": 0}, "on_each_pair's_order": {"agree": 2, "disagree": 0, "too_close_to_tell": 1}}, "all methods": {"on_each_member's_sign": {"agree": 3, "disagree": 0}, "on_each_pair's_order": {"agree": 2, "disagree": 0, "too_close_to_tell": 1}}, "HSE06-D3(BJ) against r²SCAN+rVV10": {"on_each_member's_sign": {"agree": 3, "disagree": 0}, "on_each_pair's_order": {"agree": 2, "disagree": 0, "too_close_to_tell": 1}, "mean_difference": 0.08, "mean_absolute_difference_as_percent_of_the_mean_size": 9.2, "mean_absolute_difference_in_changes_between_members_as_percent_of_their_mean_size": 8.7}, "rev-vdW-DF2 against r²SCAN+rVV10": {"on_each_member's_sign": {"agree": 3, "disagree": 0}, "on_each_pair's_order": {"agree": 2, "disagree": 0, "too_close_to_tell": 1}, "mean_difference": 0.0833, "mean_absolute_difference_as_percent_of_the_mean_size": 9.6, "mean_absolute_difference_in_changes_between_members_as_percent_of_their_mean_size": 10.1}, "CCSD(T) on a cluster against r²SCAN+rVV10": {"on_each_member's_sign": {"agree": 3, "disagree": 0}, "on_each_pair's_order": {"agree": 2, "disagree": 0, "too_close_to_tell": 1}, "mean_difference": 0.133, "mean_absolute_difference_as_percent_of_the_mean_size": 15.3, "mean_absolute_difference_in_changes_between_members_as_percent_of_their_mean_size": 17.4}, "RPBE against r²SCAN+rVV10": {"on_each_member's_sign": {"agree": 3, "disagree": 0}, "on_each_pair's_order": {"agree": 2, "disagree": 0, "too_close_to_tell": 1}, "mean_difference": 0.547, "mean_absolute_difference_as_percent_of_the_mean_size": 62.8, "mean_absolute_difference_in_changes_between_members_as_percent_of_their_mean_size": 59.4}, "ωB97M-V on a cluster against r²SCAN+rVV10": {"on_each_member's_sign": {"agree": 3, "disagree": 0}, "on_each_pair's_order": {"agree": 2, "disagree": 0, "too_close_to_tell": 1}, "mean_difference": 0.1, "mean_absolute_difference_as_percent_of_the_mean_size": 11.5, "mean_absolute_difference_in_changes_between_members_as_percent_of_their_mean_size": 14.5}}}, {"quantity": "the reaction energy, in eV", "methods_and_checks": ["Plane-wave PAW DFT on slabs in VASP 6.6.1, with no zero-point terms. A learned potential proposed the structures, r²SCAN+rVV10 converged them, and any other method is a single point on those. Where 17 saddles from the same search were set against experiments, mostly for small molecules on silicon and metals, r²SCAN+rVV10's energy from the gas was off by 0.38 eV on average (70% of their mean size), and too low in 16. Against seven measured activation energies of eliminations from silanes, halodisilanes and germanes in the gas, r²SCAN+rVV10 with zero-point terms was off by 0.18 eV on average (8%), and missed our mark on the changes between like reactions (0.28 eV off, or about 100% of their mean size). On those molecules ωB97M-V (7%) and CCSD(T) (5%) met our marks. The highest step of one atom's removal didn't predict the measured activation energies of eight whole etches of Si and SiO₂, and missed our mark. Three of those, all by halogens or their atoms, had a stage for which no path to a stable product was found, and the other five were off by 0.8 eV on average (about 80%). These checks, and any counts of repeated searches, are from calculations in our DFT code, another code. The quickest 26 of 28 steps that were searched afresh in both codes had the same sort of outcome, though in one a search found only a part of the path. Their r²SCAN+rVV10 barriers and other energies differed by a mean 0.018 eV (under 2%), and by at most 0.05 eV but for two reaction energies (0.13 and 0.28 eV), whose searches probably found different products. The other 2 weren't compared. RPBE has no dispersion term, so can put a state that dispersion binds, as it does a large adsorbed molecule, far too high. The methods' agreement is therefore also counted without it. A value “on a cluster” is a hybrid's on the slab, corrected to the named method on a cluster that is cut from it, and so isn't independent of that hybrid's. A relay comes back unchanged, so it can't change this energy. Any differences here only show which forms of the surface and the product each case's search found."], "members": [{"member": "H₂O", "note": "Its own record lists a doubt. The bond may stay as a dative one, so this is an addition across it. It's to the lowest product found. The path's own is +1.00 eV in r²SCAN+rVV10.", "r²SCAN+rVV10": 0.89, "HSE06-D3(BJ)": 1.02, "rev-vdW-DF2": 0.91, "RPBE": 1.66}, {"member": "a group of the surface", "note": "Its own record lists a doubt. The bond may stay as a dative one, so this is an addition across it.", "r²SCAN+rVV10": 0.89, "CCSD(T) on a cluster": 1.03, "HSE06-D3(BJ)": 1.02, "rev-vdW-DF2": 0.91, "RPBE": 1.66, "ωB97M-V on a cluster": 0.99}, {"member": "none", "note": "Its own record lists a doubt. The bond may stay as a dative one, so this is an addition across it.", "r²SCAN+rVV10": 0.89, "CCSD(T) on a cluster": 1.03, "HSE06-D3(BJ)": 1.02, "rev-vdW-DF2": 0.91, "RPBE": 1.66, "ωB97M-V on a cluster": 0.99}], "agreement": {"margin": 0.03, "all methods but RPBE and CCSD(T) on a cluster and ωB97M-V on a cluster": {"on_each_member's_sign": {"agree": 3, "disagree": 0}, "on_each_pair's_order": {"agree": 0, "disagree": 0, "too_close_to_tell": 3}}, "all methods": {"on_each_member's_sign": {"agree": 3, "disagree": 0}, "on_each_pair's_order": {"agree": 0, "disagree": 0, "too_close_to_tell": 3}}, "HSE06-D3(BJ) against r²SCAN+rVV10": {"on_each_member's_sign": {"agree": 3, "disagree": 0}, "on_each_pair's_order": {"agree": 0, "disagree": 0, "too_close_to_tell": 3}, "mean_difference": 0.13, "mean_absolute_difference_as_percent_of_the_mean_size": 14.6, "mean_absolute_difference_in_changes_between_members_as_percent_of_their_mean_size": null}, "rev-vdW-DF2 against r²SCAN+rVV10": {"on_each_member's_sign": {"agree": 3, "disagree": 0}, "on_each_pair's_order": {"agree": 0, "disagree": 0, "too_close_to_tell": 3}, "mean_difference": 0.02, "mean_absolute_difference_as_percent_of_the_mean_size": 2.2, "mean_absolute_difference_in_changes_between_members_as_percent_of_their_mean_size": null}, "RPBE against r²SCAN+rVV10": {"on_each_member's_sign": {"agree": 3, "disagree": 0}, "on_each_pair's_order": {"agree": 0, "disagree": 0, "too_close_to_tell": 3}, "mean_difference": 0.77, "mean_absolute_difference_as_percent_of_the_mean_size": 86.5, "mean_absolute_difference_in_changes_between_members_as_percent_of_their_mean_size": null}, "CCSD(T) on a cluster against r²SCAN+rVV10": {"on_each_member's_sign": {"agree": 2, "disagree": 0}, "on_each_pair's_order": {"agree": 0, "disagree": 0, "too_close_to_tell": 1}, "mean_difference": 0.14, "mean_absolute_difference_as_percent_of_the_mean_size": 15.7, "mean_absolute_difference_in_changes_between_members_as_percent_of_their_mean_size": null}, "ωB97M-V on a cluster against r²SCAN+rVV10": {"on_each_member's_sign": {"agree": 2, "disagree": 0}, "on_each_pair's_order": {"agree": 0, "disagree": 0, "too_close_to_tell": 1}, "mean_difference": 0.1, "mean_absolute_difference_as_percent_of_the_mean_size": 11.2, "mean_absolute_difference_in_changes_between_members_as_percent_of_their_mean_size": null}}}]}